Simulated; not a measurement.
{"formula": "RbCdSnBr5", "space_group": "C2/c", "property": "orbital make-up of the electronic states", "method": {"name": "r²SCAN+rVV10, with Löwdin's projections of the states", "program": "our DFT code", "known_error": "In our tests on 61 crystals, our DFT code and VASP agreed within 0.05 eV on a centre and 1 point on a share nine times in ten, but another choice of orbitals often changes a share by 10 to 60% of itself, and typically moves a centre by 0.1 eV, or by 0.3 for an early metal's d and 0.7 for a metal's p."}, "notes": ["Our DFT code projects the states on free atoms' orbitals, made orthogonal by Löwdin's method, and our own script averages over energy, so counts and shares are approximate.", "A shell's centre is the mean energy of the middle 80% of its filled states, over all its element's atoms, and its marks are the means around their 10% and 90% points. Its count includes its share of the bonds, so a formally empty shell has one too.", "In our tests against measurement (in arXiv:1505.05245 and arXiv:2007.11150), r²SCAN put the d states of Zn and Cd 1.6 to 3.2 eV too high.", "Energies are from the valence-band top, and states are counted down to −17 eV. A shell may have gaps between its marks, so its centre is a mean and needn't be a level. Weight in a distant band can pull a mark far out, and the centre too.", "The shares of the highest filled and the lowest empty state are means over any states that are degenerate with them. Those within 0.3 eV can differ, since a flatter band nearby can outweigh that state.", "These states are calculated without spin–orbit coupling, which would split Br 4p, Rb 4p and Sn 5p.", "The remaining notes are on the crystal's structure and ground state.", "The gap of a halide in r²SCAN+rVV10 is typically 25 to 35% too narrow, by our tests."], "caution": "Some of these results are doubtful; see the notes after them.", "structure": {"cell": {"a": 9.521, "b": 12.897, "c": 10.382, "beta": 112.81}, "sites": [["Rb", "4e", 0, 0.3539, 0.25], ["Cd", "4e", 0, 0.6834, 0.25], ["Sn", "4a", 0, 0, 0], ["Br", "4e", 0, 0.0934, 0.25], ["Br", "8f", 0.1269, 0.21, 0.6122], ["Br", "8f", 0.18, 0.4333, 0.9559]], "relaxed_in": "r²SCAN+rVV10", "starting_structure": "a calculated one from the Alexandria database"}, "values": {"filled_shells": {"Rb 4p": {"electrons_per_atom": 6.0, "centre_eV": -10.37, "lower_mark_eV": -10.4, "upper_mark_eV": -10.3}, "Cd 4d": {"electrons_per_atom": 10.0, "centre_eV": -8.35, "lower_mark_eV": -8.4, "upper_mark_eV": -8.2}, "Sn 5s": {"electrons_per_atom": 2.0, "centre_eV": -5.09, "lower_mark_eV": -7.7, "upper_mark_eV": -0.3}, "Sn 5p": {"electrons_per_atom": 1.4, "centre_eV": null, "lower_mark_eV": null, "upper_mark_eV": -2.4}, "Br 4p": {"electrons_per_atom": 5.5, "centre_eV": -2.46, "lower_mark_eV": -4.1, "upper_mark_eV": -1.5}}, "shares_within_0.3_eV_of_the_valence_band_top_percent": {"Br 4p": 66, "Sn 5s": 30, "Sn 5p": 1, "the rest": 2}, "shares_within_0.3_eV_of_the_conduction_band_bottom_percent": {"Sn 5p": 38, "Br 4p": 17, "the rest": 45}, "shares_of_the_highest_filled_state_percent": {"Br 4p": 67, "Sn 5s": 31, "the rest": 1}, "shares_of_the_lowest_empty_state_percent": {"Sn 5p": 42, "Br 4p": 15, "the rest": 44}}, "ground_state": {"method": "r²SCAN+rVV10", "program": "our DFT code", "energy_above_hull_meV_per_atom": 77, "magnetic_order": "none"}, "notes_on_the_results": {"notes": ["Part of Sn 5p lies far down, among the s bands, which pull its lower mark down to −14.7 eV, and can pull its centre too, which comes out at −4.61 eV, so neither is given as a value.", "The highest energy at which Rb 4p holds most of the states is −10.33 eV, and the next band begins 1.85 eV above that.", "The rest of the states lies in shells that aren't named, such as most elements' outer s, or in no orbital, as between the atoms. At the conduction-band bottom it is so large that the named shells are a poor description. Most metals' empty p shells aren't projected on, so their neighbours' counts and shares take in part of that weight."]}, "run_times": {"this_property": ["Our DFT code, r²SCAN+rVV10 single point with density of states (16 atoms, 48 k-points, 384-point k-mesh for the density of states): 66 s on 16 vCPUs (Intel Xeon)."]}}